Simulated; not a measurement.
{"formula": "La2Cu3Zn4Al", "space_group": "P-4m2", "property": "electric field gradients and quadrupole couplings", "method": {"name": "r²SCAN", "program": "dft", "known_error": "In our tests on 74 crystals, 83 quadrupole couplings of various elements lay typically 10% from the measured ones, and within 25% four times in five, though small ones can be far off."}, "notes": ["The gradients are for atoms at rest. Vzz is the tensor's principal value of largest size. A coupling is the size of eQVzz/h, for the isotope's tabulated quadrupole moment Q (Stone, IAEA, INDC(NDS)-0833, 2021). A site's number counts its element's sites in the structure's order."], "caution": "Some of these results are doubtful; see the notes after them.", "structure": {"cell": {"a": 4.183, "c": 10.632}, "sites": [["La", "2g", 0, 0.5, 0.2548], ["Cu", "1a", 0, 0, 0], ["Cu", "2g", 0, 0.5, 0.6292], ["Zn", "1c", 0.5, 0.5, 0.5], ["Zn", "1d", 0, 0, 0.5], ["Zn", "2g", 0, 0.5, 0.865], ["Al", "1b", 0.5, 0.5, 0]], "relaxed_in": "r²SCAN", "starting_structure": "a calculated one from the Alexandria database"}, "values": {"sites": {"La": {"Vzz_1e21_V_per_m2": -4.11, "asymmetry": 0.88, "isotope": "139La", "quadrupole_coupling_size_MHz": 20.5, "highest_NQR_line_MHz": 4.02}, "Cu1": {"Vzz_1e21_V_per_m2": 0.23, "asymmetry": 0.0, "Vzz_axis": "along c", "isotope": "63Cu", "quadrupole_coupling_size_MHz": 1.21, "highest_NQR_line_MHz": 0.603}, "Cu2": {"Vzz_1e21_V_per_m2": -1.94, "asymmetry": 0.52, "Vzz_axis": "along c (towards a neighbouring Zn)", "isotope": "63Cu", "quadrupole_coupling_size_MHz": 10.3, "highest_NQR_line_MHz": 5.39}, "Zn1": {"Vzz_1e21_V_per_m2": -1.92, "asymmetry": 0.0, "isotope": "67Zn", "quadrupole_coupling_size_MHz": 5.67, "highest_NQR_line_MHz": 1.7}, "Zn2": {"Vzz_1e21_V_per_m2": -0.75, "asymmetry": 0.0, "isotope": "67Zn", "quadrupole_coupling_size_MHz": 2.22, "highest_NQR_line_MHz": 0.666}, "Zn3": {"Vzz_1e21_V_per_m2": 1.85, "asymmetry": 0.19, "isotope": "67Zn", "quadrupole_coupling_size_MHz": 5.44, "highest_NQR_line_MHz": 1.62}, "Al": {"Vzz_1e21_V_per_m2": -1.73, "asymmetry": 0.0, "isotope": "27Al", "quadrupole_coupling_size_MHz": 6.12, "highest_NQR_line_MHz": 1.84}}}, "ground_state": {"method": "r²SCAN", "program": "dft", "energy_above_hull_meV_per_atom": 70, "magnetic_order": "none"}, "notes_on_the_results": {"notes": ["By Löwdin's projections, Cu1's d orbitals hold 9.75 electrons, and dxy + dx²−y² − (dxz + dyz)/2 − dz² is 0.00, with z along the axis of Vzz; Cu2's d orbitals hold 9.76 electrons, and dxy + dx²−y² − (dxz + dyz)/2 − dz² is −0.01, with z along the axis of Vzz. These counts move charge from anions to cations, so they compare only between sites with like neighbours, and to about 0.03 electron. A positive imbalance makes Vzz more positive, but uneven p orbitals, which aren't counted, often outweigh it.", "At La, Zn1, Zn2, Zn3 and Al, a coarser mesh of k-points may change the gradient by up to a quarter, or by 0.04 × 10²¹ V/m² where it is small.", "Where the asymmetry is near 1, Vzz's sign and axis say little."]}, "run_times": {"this_property": ["r²SCAN single point with electric field gradients (10 atoms, 2,250 k-points): 42 s on 16 vCPUs (AMD EPYC).", "r²SCAN single point with electric field gradients (10 atoms, 968 k-points): 57 s on 4 vCPUs (AMD EPYC).", "r²SCAN single point (10 atoms, 486 k-points): 43 s on 4 vCPUs (AMD EPYC).", "Together these used 18 vCPU-minutes."]}}